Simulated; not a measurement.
{"formula": "Cu6ZnSn", "space_group": "P-6m2", "property": "plasma frequency and Fermi velocity", "method": {"name": "r²SCAN", "program": "The DFT code and BoltzTraP2 26.3.1", "known_error": "In our tests on 28 metals, its plasma frequencies missed the measured ones by 13% in the median and were mostly too high, most of all in the magnets Fe and FeSn, at 1.7 and 2.6 times the measured."}, "notes": ["BoltzTraP2 interpolated the bands from 432 irreducible k-points. The sums over the Fermi surface are at 300 K, without spin–orbit coupling. The plasma frequency is Drude's, unscreened. All electrons are taken to have one mean free path λ, which isn't calculated. Correlations that make electrons heavier are left out.", "The remaining notes are on the crystal's structure and ground state.", "r²SCAN puts grey tin, the reference for Sn, about 0.1 eV per atom too far below white tin, the metal (against the real difference in Mehl et al., arXiv:2010.07168). So a metal's formation energy can be about 0.1 eV too high for each Sn atom, as our fit to measured intermetallics also finds, with a wide scatter. That changes its energy above the hull only where elemental Sn is a competing phase."], "structure": {"cell": {"a": 5.293, "c": 4.274}, "sites": [["Cu", "3j", 0.5084, 0.4916, 0], ["Cu", "3k", 0.8323, 0.1677, 0.5], ["Zn", "1a", 0, 0, 0], ["Sn", "1d", "1/3", "2/3", 0.5]], "relaxed_in": "r²SCAN", "starting_structure": "a calculated one from the Alexandria database"}, "values": {"plasma_frequency_eV": 7.32, "rms_fermi_velocity_1e5_m_per_s": 9.28, "resistivity_times_mean_free_path_1e-16_ohm_m2": 9.06, "lowest_plasma_frequency_eV": 6.88, "highest_plasma_frequency_eV": 8.14, "resistivity_times_mean_free_path_along_best_axis_1e-16_ohm_m2": 7.58, "resistivity_times_mean_free_path_along_worst_axis_1e-16_ohm_m2": 10.0}, "ground_state": {"method": "r²SCAN", "program": "dft", "energy_above_hull_meV_per_atom": 36, "magnetic_order": "none"}, "notes_on_the_results": {"notes": ["The plasma frequency is 6.88 eV in the ab plane and 8.14 along c, with a root mean square of 7.32. On their own k-mesh, these sums have 0.31 states per eV and atom at the Fermi level.", "The resistivity times λ is 10.0 × 10⁻¹⁶ Ω m² in the ab plane and 7.58 along c, with a harmonic mean of 9.06."]}, "run_times": {"this_property": ["r²SCAN single point with band energies, 2 runs (8 atoms, 576 k-points): 25 s (bands at 72 k-points) and 39 s (bands at 160 k-points) on 4 vCPUs (Intel Xeon).", "r²SCAN single point with band energies, 3 runs (8 atoms, 576 k-points): from 18 s to 20 s (both of those: bands at 320 k-points) on 16 vCPUs (Intel Xeon), summing to 56 s.", "BoltzTraP2, band interpolation and Boltzmann transport, 3 runs (8 atoms, 5 bands): from 6 s (72 irreducible k-points) to 8 s (432 irreducible k-points) on 4 vCPUs (AMD EPYC), summing to 22 s.", "Together these used 21 vCPU-minutes."]}}